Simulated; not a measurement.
{"material": "amorphous SiO₂/largely crystalline HfO₂ with an oxide layer of 50% Rb and 50% Tb", "family": "dipole layers between amorphous silica and largely crystalline hafnia", "design": {"dopant": "Rb", "codopant": "Tb", "share": 50}, "added_cations_1e14_per_cm2": {"Rb": 3.63, "Tb": 3.63}, "method": "Learned potentials made this structure. NEP89 quenched the two films, and PET-MAD relaxed them, and then, with every mass set to 25 u, melted the middle of the stack at 5000 K, held it at 3200 K for 4.5 ps, cooled it to 1400 K in 9 ps and then to 100 K, and relaxed it. r²SCAN in our DFT code at 500 eV (PAW, Γ point, dipole correction) then relaxed it for up to 12 steps, towards 0.12 eV/Å. Atoms tagged 0 stayed where the potentials put them, and those tagged 2 moved as one body. The undoped stacks' and crystalline oxides' values were calculated beforehand in our DFT code, with the same PAW files. A threshold shift is the vacuum step of a blank, which is the same stack with a layer of HfO₂, less this stack's. The learned potential is poor for open 4f shells, so it melted Y in place of Tb, and only the DFT relaxation tells the two apart. There Tb is trivalent, with its 4f electrons held in the core, so their levels are left out of the gap.", "check_against_measurements": "This method missed its check: for six elements, differences between mean shifts were 0.32 V off, where 0.25 was allowed and predicting no change gives 0.44. That supports a large change's direction, and not its size. The other quantities are unchecked. No measured shift was compared for Rb. No measured shift was compared for Tb.", "limits": "There is no silicon channel, gate metal or fixed charge, and the layer was put at the interface by hand. The potentials have no explicit long-range electrostatics. PET-MAD's energies favour large dipoles more than r²SCAN's do, so it probably exaggerates differences between layers. The slab's free faces can set its gap. The melt's height is fixed by an assumed volume for each oxide, which the added thickness mostly repeats.", "note": "This is one small glass. Its step scatters from glass to glass by 0.6 to 1.2 V, depending on the layer, so only the mean of many is a prediction. A state's shares are as our DFT code divides it among the atoms, and another division would give other shares.", "caution": "Some of these results are doubtful; see the notes after them.", "zero_of_the_shifts": "The blank only adds HfO₂ to HfO₂, which should shift nothing, yet its vacuum step lies 0.26 ± 0.05 V from that of the stack with no layer, for an unknown cause. So the zero of these shifts is unsure by about that much, and those from the blank were mostly more negative than the measured ones.", "threshold_shift_of_all_cells_V": {"mean": -1.155, "standard_error": 0.095, "cells": 125, "mean_from_the_stack_with_no_layer": -0.887}, "r2SCAN": {"vacuum_step_hafnia_less_silica_eV": -0.959, "slab_gap_eV": 4.136, "highest_filled_state_shares": {"Si": 0.01, "O": 0.94, "Hf": 0.03, "Tb": 0.01, "Rb": 0.0}, "lowest_empty_state_shares": {"Si": 0.0, "O": 0.4, "Hf": 0.6, "Tb": 0.0, "Rb": 0.0}, "threshold_shift_V": -1.183, "largest_force_left_eV_per_angstrom": 0.119, "dopants": {"Rb": {"effective_coordination_number": 7.33, "oxygen_bond_angstrom": 3.103, "share_of_its_oxygens_on_Si": 0.69, "share_of_its_oxygens_on_Hf": 0.38}, "Tb": {"effective_coordination_number": 5.2, "oxygen_bond_angstrom": 2.276, "share_of_its_oxygens_on_Si": 0.32, "share_of_its_oxygens_on_Hf": 0.74}}, "Si_O_Si_bridges": 44, "oxygens_on_one_Si": 9, "O_O_bonds": 0}, "structure_from_the_learned_potentials": {"cell_angstrom": [10.5, 10.5, 29.0], "elements": "Si Si O O O Si O Si Si O O Si O O Si O O O O O O Si O O Si Si Si Si O O O Si O O O O Si O Si O O O O O Si O O O Si O O Si O Si O O Si O O O Si O Si O O O O O Si O Si O Hf O Hf O O O O O O O O O Hf Hf Hf Hf O O O O O O O Hf Hf Hf O O O O O Hf Hf O O O O Hf O Hf O O O Hf O Hf Hf O Hf O O Hf O O O O Hf Hf Hf O Hf O O O O O Hf O Hf O O O Tb O O Tb O O Rb Rb O O Rb Tb Tb O Rb O", "tags": "1101001110111000010010110100001001100010000000110111110001011111001110111111111111212121212221121122212222212222121221221212122121211121211112221111111111111111", "positions_angstrom": [[0.094, 4.453, 13.149], [5.677, 7.5, 9.351], [6.332, 1.3, 5.048], [8.835, 2.455, 10.634], [5.314, 8.679, 8.255], [4.929, 1.329, 5.901], [3.91, 9.663, 14.035], [8.815, 4.039, 10.237], [0.865, 0.11, 12.69], [9.841, 3.925, 6.775], [7.918, 5.029, 11.172], [8.618, 1.98, 16.525], [2.233, 5.083, 9.863], [1.359, 10.039, 5.294], [8.41, 9.022, 7.242], [3.289, 8.158, 5.475], [5.456, 6.79, 6.271], [1.089, 3.817, 11.98], [3.045, 9.826, 7.487], [9.927, 9.384, 6.813], [4.418, 6.587, 9.875], [8.284, 3.799, 7.236], [2.438, 2.442, 10.377], [9.581, 0.686, 16.577], [10.483, 0.13, 5.94], [8.404, 6.319, 12.061], [7.74, 1.018, 5.822], [6.879, 6.454, 6.966], [4.402, 2.863, 5.982], [0.426, 1.409, 6.81], [1.77, 10.459, 11.31], [3.821, 6.833, 6.254], [3.861, 0.31, 5.211], [10.089, 1.02, 12.346], [9.319, 3.457, 13.471], [8.003, 7.577, 6.637], [0.567, 2.962, 7.201], [3.082, 6.84, 7.732], [2.994, 0.979, 10.795], [7.867, 2.301, 6.809], [8.279, 9.181, 8.834], [9.19, 0.723, 5.068], [6.716, 6.516, 8.585], [3.444, 5.372, 5.627], [4.472, 10.071, 8.261], [1.948, 3.514, 6.627], [7.767, 1.943, 15.128], [3.955, 0.159, 9.724], [2.856, 9.693, 5.857], [9.864, 5.911, 12.72], [7.508, 1.697, 12.681], [3.372, 5.73, 8.918], [6.404, 8.314, 10.538], [7.829, 2.866, 13.785], [8.104, 3.951, 8.828], [0.556, 2.949, 8.819], [3.469, 4.04, 6.577], [0.381, 9.311, 13.482], [7.447, 10.14, 6.604], [7.282, 6.713, 13.107], [8.654, 1.233, 11.644], [1.854, 0.844, 13.821], [1.201, 3.73, 10.214], [9.785, 5.492, 20.091], [3.98, 4.497, 8.082], [5.157, 0.792, 7.435], [10.272, 4.705, 10.201], [8.159, 10.27, 11.126], [3.529, 0.712, 13.715], [7.414, 4.981, 6.541], [7.946, 8.85, 10.391], [8.806, 7.652, 11.089], [9.973, 4.12, 18.472], [7.759, 7.464, 18.219], [6.107, 8.697, 18.351], [0.935, 2.78, 18.265], [4.811, 10.342, 18.847], [8.375, 6.189, 15.577], [5.638, 9.268, 16.415], [9.792, 8.545, 16.419], [4.178, 7.7, 18.127], [9.614, 2.752, 20.225], [2.551, 9.628, 23.944], [2.938, 10.087, 16.741], [2.548, 2.944, 22.418], [6.167, 3.811, 18.218], [6.048, 8.192, 22.424], [6.662, 5.698, 14.911], [4.299, 6.789, 21.938], [5.74, 5.352, 19.512], [9.55, 9.624, 23.948], [7.798, 9.311, 22.131], [2.548, 1.568, 23.891], [9.458, 7.957, 20.156], [6.02, 2.516, 20.199], [4.301, 0.278, 23.516], [2.814, 9.247, 18.617], [0.855, 1.613, 19.808], [2.549, 6.818, 23.893], [0.799, 9.311, 22.128], [0.802, 6.79, 21.937], [7.571, 9.992, 18.632], [0.799, 4.061, 22.125], [6.049, 2.944, 22.418], [7.8, 0.277, 23.517], [2.547, 4.376, 23.945], [7.797, 6.791, 21.938], [7.962, 4.53, 18.766], [4.298, 1.54, 21.934], [7.799, 5.528, 23.517], [0.801, 1.539, 21.932], [9.549, 2.943, 22.418], [6.71, 4.002, 13.814], [6.05, 4.372, 23.947], [6.0, 7.876, 20.26], [4.299, 5.528, 23.519], [7.8, 1.539, 21.934], [3.915, 8.313, 15.513], [0.8, 5.527, 23.516], [9.55, 6.814, 23.891], [9.37, 9.04, 18.342], [4.299, 4.062, 22.13], [2.647, 8.018, 20.332], [9.549, 8.193, 22.422], [2.612, 2.752, 20.371], [4.302, 9.314, 22.127], [9.549, 1.563, 23.887], [0.967, 8.471, 18.445], [2.55, 8.194, 22.421], [4.166, 1.614, 19.823], [0.8, 0.278, 23.514], [1.981, 7.826, 15.556], [4.16, 6.511, 19.878], [9.313, 3.415, 16.703], [6.048, 9.622, 23.952], [9.964, 0.211, 19.374], [9.55, 4.374, 23.945], [2.45, 0.331, 19.709], [7.882, 6.3, 19.843], [4.485, 2.514, 18.026], [0.857, 6.746, 19.695], [6.05, 1.562, 23.885], [7.8, 4.062, 22.128], [6.046, 6.813, 23.893], [0.853, 9.824, 15.651], [0.382, 5.799, 17.798], [4.94, 6.797, 14.88], [10.475, 6.486, 15.739], [7.32, 2.015, 17.632], [5.88, 4.646, 16.522], [2.75, 4.236, 16.566], [1.179, 7.485, 11.204], [4.181, 1.703, 14.787], [3.888, 1.156, 12.173], [4.01, 4.071, 12.658], [7.962, 1.299, 19.737], [4.96, 0.872, 16.623], [0.918, 4.857, 14.457], [7.789, 9.306, 14.337], [2.493, 5.56, 19.563]]}, "structure_after_r2SCAN": {"cell_angstrom": [10.5, 10.5, 29.0], "elements": "Si Si O O O Si O Si Si O O Si O O Si O O O O O O Si O O Si Si Si Si O O O Si O O O O Si O Si O O O O O Si O O O Si O O Si O Si O O Si O O O Si O Si O O O O O Si O Si O Hf O Hf O O O O O O O O O Hf Hf Hf Hf O O O O O O O Hf Hf Hf O O O O O Hf Hf O O O O Hf O Hf O O O Hf O Hf Hf O Hf O O Hf O O O O Hf Hf Hf O Hf O O O O O Hf O Hf O O O Tb O O Tb O O Rb Rb O O Rb Tb Tb O Rb O", "tags": "1101001110111000010010110100001001100010000000110111110001011111001110111111111111212121212221121122212222212222121221221212122121211121211112221111111111111111", "positions_angstrom": [[0.328, 4.515, 13.098], [5.707, 7.52, 9.358], [6.332, 1.3, 5.048], [8.91, 2.408, 10.619], [5.314, 8.679, 8.255], [4.929, 1.329, 5.901], [4.253, 9.827, 13.983], [8.874, 3.995, 10.218], [1.099, 0.174, 12.719], [9.841, 3.925, 6.775], [7.996, 4.989, 11.175], [9.118, 2.145, 16.514], [2.25, 5.118, 9.836], [1.359, 10.039, 5.294], [8.41, 9.022, 7.242], [3.289, 8.158, 5.475], [5.456, 6.79, 6.271], [1.242, 3.809, 11.917], [3.045, 9.826, 7.487], [9.927, 9.384, 6.813], [4.444, 6.597, 9.872], [8.284, 3.799, 7.236], [2.541, 2.47, 10.268], [10.091, 0.863, 16.54], [10.483, 0.13, 5.94], [8.563, 6.301, 11.989], [7.74, 1.018, 5.822], [6.879, 6.454, 6.966], [4.402, 2.863, 5.982], [0.426, 1.409, 6.81], [1.949, 10.518, 11.32], [3.821, 6.833, 6.254], [3.861, 0.31, 5.211], [10.257, 0.982, 12.342], [9.615, 3.472, 13.5], [8.003, 7.577, 6.637], [0.567, 2.962, 7.201], [3.082, 6.84, 7.732], [3.127, 1.051, 10.765], [7.867, 2.301, 6.809], [8.279, 9.181, 8.834], [9.19, 0.723, 5.068], [6.716, 6.516, 8.585], [3.444, 5.372, 5.627], [4.472, 10.071, 8.261], [1.948, 3.514, 6.627], [8.104, 2.024, 15.211], [4.041, 0.164, 9.721], [2.856, 9.693, 5.857], [10.036, 5.911, 12.603], [7.743, 1.718, 12.774], [3.395, 5.746, 8.91], [6.457, 8.315, 10.547], [8.128, 2.909, 13.837], [8.104, 3.951, 8.828], [0.556, 2.949, 8.819], [3.469, 4.04, 6.577], [0.711, 9.366, 13.543], [7.447, 10.14, 6.604], [7.489, 6.754, 13.058], [8.806, 1.205, 11.669], [2.131, 0.954, 13.786], [1.269, 3.738, 10.187], [10.383, 5.687, 20.025], [3.98, 4.497, 8.082], [5.157, 0.792, 7.435], [10.317, 4.68, 10.193], [8.27, 10.245, 11.166], [3.82, 0.858, 13.656], [7.414, 4.981, 6.541], [8.006, 8.843, 10.396], [8.909, 7.623, 10.992], [10.532, 4.301, 18.403], [8.325, 7.66, 18.193], [6.678, 8.916, 18.274], [1.506, 2.977, 18.195], [5.389, 10.54, 18.792], [8.78, 6.404, 15.492], [6.174, 9.488, 16.34], [10.289, 8.698, 16.42], [4.753, 7.907, 18.062], [10.211, 2.964, 20.17], [3.153, 9.831, 23.898], [3.497, 10.262, 16.701], [3.151, 3.146, 22.372], [6.726, 4.001, 18.262], [6.651, 8.395, 22.378], [7.058, 5.823, 14.92], [4.902, 6.992, 21.892], [6.342, 5.559, 19.543], [10.153, 9.827, 23.902], [8.401, 9.514, 22.085], [3.151, 1.77, 23.845], [10.054, 8.151, 20.126], [6.599, 2.729, 20.168], [4.904, 0.481, 23.47], [3.392, 9.452, 18.588], [1.448, 1.831, 19.757], [3.152, 7.021, 23.847], [1.402, 9.514, 22.082], [1.404, 6.993, 21.891], [8.15, 10.189, 18.564], [1.401, 4.264, 22.079], [6.652, 3.147, 22.372], [8.403, 0.48, 23.471], [3.149, 4.579, 23.899], [8.4, 6.994, 21.892], [8.535, 4.747, 18.711], [4.9, 1.743, 21.888], [8.402, 5.73, 23.471], [1.404, 1.742, 21.886], [10.152, 3.146, 22.372], [7.035, 4.064, 13.884], [6.653, 4.575, 23.901], [6.569, 8.109, 20.2], [4.901, 5.73, 23.473], [8.403, 1.742, 21.888], [4.387, 8.513, 15.514], [1.402, 5.73, 23.47], [10.152, 7.017, 23.845], [9.936, 9.225, 18.333], [4.902, 4.265, 22.084], [3.247, 8.23, 20.286], [10.152, 8.396, 22.376], [3.208, 2.95, 20.319], [4.905, 9.517, 22.081], [10.152, 1.766, 23.841], [1.552, 8.667, 18.385], [3.153, 8.397, 22.375], [4.75, 1.796, 19.775], [1.403, 0.481, 23.468], [2.474, 7.981, 15.552], [4.761, 6.742, 19.831], [9.838, 3.578, 16.633], [6.651, 9.824, 23.906], [10.569, 0.41, 19.332], [10.152, 4.577, 23.899], [3.029, 0.538, 19.659], [8.46, 6.496, 19.804], [5.049, 2.693, 17.988], [1.449, 6.93, 19.629], [6.653, 1.765, 23.839], [8.402, 4.265, 22.082], [6.649, 7.016, 23.847], [1.358, 9.983, 15.675], [0.941, 5.978, 17.728], [5.378, 6.958, 14.943], [10.92, 6.65, 15.689], [7.883, 2.233, 17.673], [6.359, 4.813, 16.567], [3.303, 4.443, 16.451], [1.337, 7.57, 11.207], [4.505, 1.868, 14.691], [4.083, 1.294, 12.091], [4.518, 4.161, 12.328], [8.559, 1.476, 19.713], [5.521, 1.116, 16.494], [1.228, 5.021, 14.316], [8.293, 9.297, 14.354], [3.1, 5.783, 19.494]]}, "notes_on_the_results": {"known_limit": "Where our DFT code holds a lanthanide's 4f shell in the core, it uses pslibrary's PAW files with an added f projector. That projector was set by agreement with VASP, so a repeat in VASP isn't wholly independent. "}, "run_times": ["melt and quench of 2 cells with the learned potential PET-MAD, 64 runs (160 atoms): 2,003 to 4,885 s each on 4 vCPUs (AMD EPYC, Intel Xeon).", "r²SCAN relaxation in our DFT code, 125 runs (160 atoms): 117 to 984 s each on 16 vCPUs (AMD EPYC, Intel Xeon).", "HSE06 single point in our DFT code, 4 runs (160 atoms): 508 to 634 s each on 16 vCPUs (AMD EPYC)."]}